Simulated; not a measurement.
{"formula": "Pd3In", "space_group": "Pm-3m", "property": "vacancy", "of": {"defect": "In vacancy", "ends_as": "Pd on In's site, 4.9 Å from a vacancy of Pd", "charge": 0}, "method": {"name": "r²SCAN supercell, relaxed in a fixed cell", "program": "dft", "known_error": "In 25 pure metals the vacancy's energy was 0.3 eV from the measured one on average and up to 1.1 eV off; no alloy or metallic compound was checked, and of magnetic compounds only two oxides, whose O vacancies were 0.3 and 0.9 eV too high."}, "notes": ["It is in a supercell of 48 atoms that repeats every 9.8 Å.", "In the compound the chemical potential of In is at most its element's, and wherever it is lower, the vacancy costs less by as much.", "The remaining notes are on the crystal's structure and ground state.", "A real form can lie above another if it is made at high pressure or temperature. DFT can also misrank two forms, as r²SCAN puts rutile above anatase, and hcp Co above bcc."], "caution": "Some of these results are doubtful; see the notes after them.", "values": {"formation_energy_with_its_atom_put_in_its_element_eV": 2.92, "the_same_with_no_atom_moved_eV": 3.5, "element_as": "tetragonal In (space group I4/mmm)", "change_of_net_moment_muB": 0.0}, "structure": {"cell": {"a": 3.999}, "sites": [["Pd", "3c", 0, 0.5, 0.5], ["In", "1a", 0, 0, 0]], "relaxed_in": "r²SCAN", "starting_structure": "a calculated one from the Materials Project"}, "ground_state": {"method": "r²SCAN", "program": "dft", "energy_above_hull_meV_per_atom": 30, "magnetic_order": "none"}, "notes_on_the_results": {"notes": ["The energy with no atom moved is rough, since it adds the gain by relaxing as found on the relaxation's coarser k-points.", "Relaxing moves the nearest atoms: 12 Pd by 0.01 Å inwards on average. One Pd atom moves into the empty site and leaves its own, so the defect is an antisite, 4.9 Å from a vacancy of Pd. The distances that shorten by 0.4 Å or more, to under 3.6 Å, are 2 Pd–Pd from 4.90 to 2.81 Å, 2 Pd–Pd from 5.66 to 2.81 Å, 1 Pd–Pd from 4.00 to 2.81 Å, 2 Pd–Pd from 6.32 to 2.82 Å, 1 Pd–Pd from 6.93 to 2.82 Å and 2 Pd–Pd from 7.48 to 2.83 Å.", "The final run's finer k-points raised the vacancy's energy by 0.13 eV, which is included. A learned potential (PET-OMat) gave DFT its first guess, and found no other low minimum by pushing the atoms around this vacancy. The potential also relaxed nearby atoms of other elements into the empty site. Only its lowest result was a further starting structure for DFT, with one Pd moved in from 4.9 Å away, though the nearest Pd lies at 2.8 Å. That led to the lowest form. A form with the site still empty could persist behind a barrier, which wasn't calculated. Such a search can miss a still lower form. Also relaxed: the same site from its first guess, 0.55 eV higher (its largest move is Pd's 0.03 Å).", "The remaining notes are on the crystal's structure and ground state.", "The crystal lies 30 meV per atom above another structure of this formula, one from the Materials Project in space group I4/mmm."]}, "run_times": {"this_property": ["The learned potential PET-OMat, relaxations of a supercell with a vacancy (47 atoms, 1 defect position): 19 s on 16 vCPUs (AMD EPYC).", "r²SCAN relaxation in a fixed cell (47 atoms, 3×3×3 k-mesh, 4 steps): 36 s on 16 vCPUs (Intel Xeon).", "r²SCAN single point, 4 runs (47 atoms): from 27 s (3×3×3 k-mesh) to 2.6 min (192 k-points) on 16 vCPUs, summing to 5.0 min.", "r²SCAN single point, 2 runs (4 atoms): 8 s (324 k-points) and 28 s (2,304 k-points) on 4 vCPUs (Intel Xeon).", "r²SCAN relaxation in a fixed cell, 2 runs (3×3×3 k-mesh): 63 s (47 atoms, 3 steps) and 1.9 min (48 atoms, 4 steps) on 16 vCPUs (Intel Xeon).", "r²SCAN single point, 3 runs (47 atoms): from 2.1 min (3×3×3 k-mesh, spin-polarised) to 6.7 min (192 k-points) on 16 vCPUs (Intel Xeon), summing to 12 min.", "Together these used 5.6 vCPU-hours.", "Its runs, timed or not, include those on the perfect crystal, but not any shared ones behind its element's energy.", "Besides those, the learned potential PET-OMat, relaxations with an atom of another element moved into the empty site: 6 min on 16 vCPUs (AMD EPYC), for 64 vacancies at once."]}}